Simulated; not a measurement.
{"formula": "LuInBr6", "space_group": "C2", "property": "spin–orbit splittings at the band edges", "method": {"name": "r²SCAN with spin–orbit coupling", "program": "dft", "known_error": "In our tests on 11 semiconductors with no atom heavier than tellurium, r²SCAN's split-off energies were typically 5% under the measured ones (in Carrier and Wei, arXiv:cond-mat/0403409), while its gaps are usually too narrow, and its spin splittings have had only one test against measurement (Sakano et al., arXiv:1205.3005)."}, "notes": ["The bands, and so the gap, were made self-consistent with spin–orbit coupling, with no atom moved.", "Coordinates of k are in the reciprocal axes of the conventional cell.", "The remaining notes are on the crystal's structure and ground state.", "The gap of a halide in r²SCAN+rVV10 is typically 25 to 35% too narrow, by our tests."], "values": {"r²SCAN_gap_without_the_coupling_eV": 3.11, "r²SCAN_gap_with_the_coupling_eV": 3.03, "valence_top_at": "Γ", "conduction_bottom_at": "Γ", "valence_spin_splitting_meV": 0, "valence_spin_splitting_coefficient_α_eV_Å": 0.1, "conduction_spin_splitting_meV": 0, "conduction_spin_splitting_coefficient_α_eV_Å": 0.06}, "structure": {"cell": {"a": 6.811, "b": 11.787, "c": 6.723, "beta": 109.42}, "sites": [["Lu", "2a", 0, 0, 0], ["In", "2a", 0, 0.3327, 0], ["Br", "4c", 0.232, 0.1691, 0.2495], ["Br", "4c", 0.2423, 0.338, 0.7556], ["Br", "4c", 0.2505, 0.9917, 0.7543]], "relaxed_in": "r²SCAN+rVV10", "starting_structure": "a guess, made by putting other elements into another crystal's structure, and relaxing or resizing it with learned potentials"}, "ground_state": {"method": "r²SCAN+rVV10", "program": "dft", "energy_above_hull_meV_per_atom": 11, "magnetic_order": "none"}, "notes_on_the_results": {"notes": ["Without the coupling, the valence edge at the zone-boundary point k = (0, 1, 0) has three levels within 363 meV. With it, the second pair of levels there lies 247 meV lower than the first, and the third 420 meV lower. The closest fit to one threefold level has a split-off energy of 187 meV. That doesn't count as a value, since levels so far apart may be unrelated, and fit by chance.", "Without the coupling, the conduction edge isn't a threefold level that lies clear of the other bands, so it gets no split-off energy.", "Spins at the valence edge: the band's two branches lie within 1 meV of each other. Near Γ they part by 2αk, with a linear coefficient α of 0.10 eV Å along [3 0 2], 0.06 roughly along [1 0 −3], and next to nothing at right angles to both. The spins turn the opposite way to k as k goes round the point, in Dresselhaus's pattern. Their component along any one axis makes up at most 86% of their squared length, with each direction of k weighted by its splitting squared. But the spin–orbit field that splits the branches keeps less to one axis than the spins do, since they follow it more fully along some axes than along others. The field's share, which is the largest α² over the sum of α² along α's three principal axes, is 75%, and counts as the overall share. Rashba's pattern makes up 8% of the spins' squared length, with the same weights.", "Spins at the conduction edge: the band's two branches lie within 1 meV of each other. Near Γ they part by 2αk, with a linear coefficient α of 0.06 eV Å roughly across [1 0 −2] and next to nothing along it. The spins mix Rashba's pattern with a radial one. Their component along any one axis makes up at most 57% of their squared length, with each direction of k weighted by its splitting squared. Rashba's pattern makes up 22% of the spins' squared length, with the same weights."]}, "run_times": {"this_property": ["r²SCAN single point, 2 runs (8 atoms): 12 s (36 k-points) and 15 s (180 k-points) on 4 vCPUs (Intel Xeon).", "r²SCAN single point with band energies, 2 runs (8 atoms, 36 k-points): 13 s (bands at 10 k-points) and 25 s (bands at 68 k-points) on 4 vCPUs (Intel Xeon).", "r²SCAN+SOC single point with band energies (8 atoms, 36 k-points, with a search for the band edges over many further k-points): 38 s on 16 vCPUs (Intel Xeon).", "Together these used 14 vCPU-minutes."]}}